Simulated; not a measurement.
{"formula": "Cu2Au8Zn3", "space_group": "Cmmm", "property": "relaxed structure and formation energy", "method": {"name": "r²SCAN", "program": "dft", "known_error": "On alloys and other crystals with few anions or none in our tests, it missed measured formation enthalpies by 0.05 eV per atom and volumes by 1.5% on average. Its competing phases and elements may have used any of our builds. Put on one zero, their energies agreed within 0.13 meV per atom in nine of ten, but about one magnetic run in fifty ended in another state."}, "notes": ["A learned potential took the relaxation's first steps, and DFT finished it. No distortion of lower symmetry was looked for, except any that an order of spins or orbitals brings, so the crystal may be unstable against one.", "The values with spin–orbit coupling rest on a further run, with no atom moved. All the others leave it out.", "The hull is built from a list of measured and predicted phases of these elements, in the same method. Most of those were relaxed by a learned potential and then loosely by DFT, which in a few left the potential's cell as it was.", "In our tests the cohesive energies of 22 transition metals missed by 0.4 eV per atom on average, and a compound carries its elements' errors in proportion.", "The states at the Fermi level are averaged over about 0.1 eV.", "A label such as Au1 counts that element's sites, in the structure's order.", "The formation energy is relative to fcc Cu, fcc Au and hcp Zn.", "Our list of phases has no other structure of this formula, so none was compared."], "structure": {"cell": {"a": 8.977, "b": 11.102, "c": 4.514}, "sites": [["Cu", "4i", 0, 0.247, 0], ["Au", "4j", 0, 0.1281, 0.5], ["Au", "4j", 0, 0.3738, 0.5], ["Au", "8p", 0.2415, 0.3737, 0], ["Zn", "2a", 0, 0, 0], ["Zn", "4h", 0.2547, 0, 0.5]], "relaxed_in": "r²SCAN", "before_relaxation": {"source": "a calculated one from the Alexandria database", "space_group": "Cmmm", "cell": {"a": 9.107, "b": 11.294, "c": 4.575}, "sites": [["Cu", "4i", 0, 0.2463, 0], ["Au", "4j", 0, 0.1283, 0.5], ["Au", "4j", 0, 0.3733, 0.5], ["Au", "8p", 0.2415, 0.3736, 0], ["Zn", "2a", 0, 0, 0], ["Zn", "4h", 0.2551, 0, 0.5]]}}, "values": {"formation_energy_eV_per_atom": -0.062, "energy_above_hull_meV_per_atom": 81, "cohesive_energy_eV_per_atom": 3.11, "band_gap_eV": 0.0, "states_at_fermi_level_per_eV_per_atom": 0.25, "unenhanced_sommerfeld_coefficient_mJ_per_K2_per_mol_of_atoms": 0.59, "density_g_per_cm3": 14.02, "volume_Å3_per_atom": 17.3, "magnetic_order": "none", "formation_energy_with_spin_orbit_eV_per_atom": -0.064, "band_gap_with_spin_orbit_eV": 0.0, "states_at_fermi_level_with_spin_orbit_per_eV_per_atom": 0.25, "dimensions_of_bonding": 3, "is_polar": false, "nearest_neighbours_Å": {"Cu–Au": 2.58, "Au–Zn": 2.61}, "neighbours": {"Cu": "8 Au at 2.58 to 2.68 Å and 1 Zn at 2.74 Å", "Au1": "2 Cu at 2.61 Å, 4 Zn (2 at 2.67 and 2 at 2.69 Å) and 6 Au (1 at 2.73, 1 at 2.84 and 4 at 3.24 Å)", "Au2": "2 Zn at 2.61 Å, 2 Cu at 2.66 Å and 6 Au (1 at 2.73, 1 at 2.80 and 4 at 3.13 Å)", "Au3": "2 Cu at 2.58 and 2.68 Å, 3 Zn (2 at 2.66 and 1 at 2.71 Å) and 6 Au at 2.75 to 3.24 Å", "Zn1": "8 Au (4 at 2.67 and 4 at 2.71 Å) and 2 Cu at 2.74 Å", "Zn2": "8 Au (2 at 2.61, 4 at 2.66 and 2 at 2.69 Å) [cube]"}, "shortest_distances_of_other_pairs_Å": {"Zn–Zn": 3.21}, "lowest_mixture_of_other_formulas": [{"formula": "Au3Zn", "space_group": "Cmce", "share_of_atoms": 0.462, "formation_energy_eV_per_atom": -0.149, "structure_is_from": "the Materials Project"}, {"formula": "CuAu2Zn", "space_group": "Fm-3m", "share_of_atoms": 0.462, "formation_energy_eV_per_atom": -0.153, "structure_is_from": "the Materials Project"}, {"formula": "CuAu", "space_group": "P4/mmm", "share_of_atoms": 0.077, "formation_energy_eV_per_atom": -0.055, "structure_is_from": "the Materials Project"}], "energy_above_that_mixture_meV_per_atom": 81}, "notes_on_the_results": {"notes": ["No lower state came from starting with parallel spins."]}, "run_times": {"relaxation_and_ground_state": ["The learned potential PET-MAD, first guess at the structure, which DFT may not use (13 atoms): 9 s on 4 vCPUs (AMD EPYC).", "r²SCAN single point, 4 runs (13 atoms): from 20 s (144 k-points, light settings) to 39 s (144 k-points, spin-polarised, light settings) on 4 vCPUs (Intel Xeon), summing to 2.1 min.", "r²SCAN single point (13 atoms, 384 k-points): 10 s on 16 vCPUs (AMD EPYC).", "r²SCAN relaxation, 2 runs (13 atoms): 20 s (225 k-points, 7 steps) and 41 s (384 k-points, 6 steps) on 16 vCPUs (Intel Xeon).", "r²SCAN single point with band energies (13 atoms, 216 k-points, bands at 188 k-points): 28 s on 16 vCPUs (Intel Xeon).", "r²SCAN single point with density of states (13 atoms, 96 k-points, 768-point k-mesh for the density of states): 14 s on 16 vCPUs (AMD EPYC).", "r²SCAN+SOC single point with density of states (13 atoms, 96 k-points, 768-point k-mesh for the density of states): 46 s on 16 vCPUs (Intel Xeon).", "Together these used 51 vCPU-minutes."]}}